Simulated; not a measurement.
{"material": "amorphous Si₉₅Zr₅ oxynitride with 95% N", "nominal_atomic_percent": {"N": 54.68, "O": 2.88, "Si": 40.32, "Zr": 2.12}, "how_its_cells_were_made": "The learned potential PET-MAD-S 1.6 cooled 6 melts of about 99 atoms (starting temperature 3600 to 4300 K) at 80 to 94 K/ps, with its pressure corrected to DFT's, to 45% of their starting temperature, and then to 300 K in a few ps. VASP, in r²SCAN+rVV10 without spin, then relaxed each glass's atoms and volume at 0 K. Springs kept the hot anions from pairing. So fast a quench leaves more disorder than a real glass has, and the composition may really crystallise or unmix.", "cell": "Number 3 of 6. One cell's values scatter about the glass's.", "atoms_in_the_cell": {"N": 54, "O": 3, "Si": 40, "Zr": 2}, "structure": {"method": "A learned potential's quench, last relaxed in r²SCAN+rVV10 by our DFT code.", "cubic_cell_side_angstrom": 10.291, "positions_angstrom": {"N": [[1.27, 8.45, 5.13], [4.81, 0.56, 8.44], [8.9, 1.02, 6.61], [2.92, 1.91, 3.06], [9.89, 4.78, 3.44], [7.71, 9.88, 8.99], [6.65, 9.65, 6.04], [3.32, 2.15, 5.78], [5.45, 2.19, 3.6], [7.48, 9.2, 2.61], [2.14, 4.31, 4.63], [3.71, 5.75, 10.01], [6.06, 1.85, 6.28], [6.16, 6.77, 5.15], [4.8, 4.32, 5.32], [7.69, 2.37, 8.64], [7.32, 7.33, 7.69], [2.93, 4.5, 7.36], [4.35, 5.75, 2.9], [3.49, 6.68, 5.53], [9.89, 8.06, 2.62], [5.78, 7.35, 1.02], [1.16, 1.87, 7.25], [2.82, 2.26, 8.88], [4.25, 2.32, 0.84], [2.01, 4.2, 1.84], [1.46, 1.42, 0.69], [9.92, 8.34, 7.76], [7.78, 6.42, 2.56], [8.65, 7.95, 5.12], [9.58, 0.72, 1.74], [0.31, 6.09, 6.15], [7.95, 1.36, 4.04], [6.79, 1.2, 1.4], [0.49, 8.84, 0.2], [4.65, 10.07, 1.68], [9.02, 5.33, 8.5], [2.03, 9.88, 8.66], [6.98, 5.26, 10.04], [0.97, 4.57, 8.84], [7.4, 4.24, 4.59], [7.54, 3.64, 2.24], [10.02, 1.11, 9.26], [9.41, 3.41, 0.43], [8.29, 7.71, 0.08], [1.62, 6.43, 3.05], [10.01, 3.75, 6.16], [1.83, 9.47, 2.59], [6.66, 4.66, 7.21], [10.23, 5.98, 0.77], [3.25, 7.75, 1.18], [3.93, 8.44, 3.88], [3.88, 9.43, 6.53], [2.03, 7.16, 8.71]], "O": [[5.32, 3.14, 8.83], [4.36, 8.42, 9.08], [0.68, 1.84, 4.69]], "Si": [[5.31, 0.18, 6.79], [4.38, 6.43, 1.27], [9.82, 7.65, 0.92], [0.38, 4.81, 4.96], [1.4, 1.21, 8.85], [2.6, 2.52, 1.56], [10.19, 7.77, 6.07], [2.46, 5.39, 8.82], [3.03, 8.37, 5.4], [8.57, 0.95, 8.39], [10.23, 2.05, 6.15], [2.59, 2.78, 7.29], [1.14, 8.07, 3.38], [2.21, 2.35, 4.45], [7.07, 2.81, 3.61], [4.35, 1.97, 9.43], [3.62, 9.61, 8.23], [8.35, 7.92, 3.33], [4.82, 2.62, 5.11], [7.22, 6.53, 0.87], [8.36, 8.36, 8.67], [7.37, 5.7, 8.37], [2.75, 5.14, 3.12], [0.64, 5.29, 2.14], [0.79, 10.14, 1.41], [10.04, 1.87, 0.5], [3.29, 7.44, 9.82], [9.91, 4.78, 9.87], [4.66, 6.91, 4.23], [3.48, 9.05, 2.3], [7.57, 0.79, 5.6], [7.14, 7.93, 6.03], [0.98, 8.53, 8.85], [8.04, 0.52, 2.49], [3.33, 5.04, 5.84], [5.09, 1.37, 2.08], [6.5, 3.0, 7.67], [10.24, 4.93, 7.41], [6.32, 5.07, 5.58], [8.19, 4.89, 3.19]], "Zr": [[7.19, 3.22, 0.29], [6.45, 9.35, 0.67]]}}, "density": {"method": "The volume that VASP's r²SCAN+rVV10 gave after the learned potential's quench.", "known_error": "It was 4% from the measured density (root mean square) in 45 oxide glasses and dense films.", "g_per_cm3": 3.22}, "thermal_conductivity": {"method": "Calculated by the harmonic theory of Allen and Feldman, in r²SCAN+rVV10 without spin, by our plane-wave PAW DFT code. That relaxed the cell's atoms again at its volume, to 0.003 eV/Å, and found its force constants by perturbation theory, at 500 eV and Γ. They were interpolated to 4×4×4 wavevectors, with the long-ranged forces of the Born charges. A mode's diffusivity sums its couplings to the others by the heat flux, and we gave that sum's delta function a Gaussian's standard deviation of 1.9 meV, which is four spacings of the lower half of the modes. The modes have Bose–Einstein statistics, and the structure is frozen at every temperature. Anharmonicity, the long free paths of sound waves, any electrons' heat and a film's interfaces are left out.", "known_error": "It usually reads low, and it failed its check on films. For about 55 bulk oxide glasses at room temperature, it gave a median 0.8 of the measured value, and 0.65 to 1.1 for eight in ten. About a quarter of those were measured as diffusivities, which we multiplied by our own heat capacities. For 19 oxide and nitride films the median was 0.8 too, but that range was 0.5 to 1.6, and it predicted the changes between one laboratory's films no better than assuming none. In–Zn and In–Ga–Zn oxides read 0.45 to 0.75, and no oxide of Hf or Zr could be checked. Other temperatures are nearly unchecked, and the cold values can be much lower still, as Si₃N₄'s was at 100 K.", "cautions": ["Some of these results are doubtful; see the notes after them."], "at_300_k_w_per_m_k": 1.34, "along_x_y_and_z_at_300_k_w_per_m_k": [1.26, 1.31, 1.44], "by_temperature_w_per_m_k": {"100 K": 0.459, "150 K": 0.765, "200 K": 1.01, "250 K": 1.19, "300 K": 1.34, "400 K": 1.53, "500 K": 1.64, "600 K": 1.72}, "notes_on_the_results": {"cautions": ["In this cell, halving or doubling the Gaussian changes the value at 100 K by 15%."]}}, "dielectric_response": {"method": "Perturbation theory in r²SCAN+rVV10 by our DFT code, on a shifted 2×2×2 mesh, with the ions' part from the harmonic modes at Γ. One soft mode can dominate that part in a cell.", "known_error": "These weren't themselves checked against measurements. In 356 oxide cells both constants were a median 2% above those of a method in VASP, whose static constant erred by about 25% against measured oxides. That one was 1.6 to 1.8 times too high for five of nine films with much La or Zr, and only 0.4 to 0.6 of the four highest measured constants, those of Nb₂O₅, SrTa₂O₆, LaLuO₃ and a bismuth borate.", "electronic_dielectric_constant": 4.27, "static_dielectric_constant": 9.24, "mean_born_charges_e": {"N": -2.51, "O": -1.96, "Si": 3.3, "Zr": 4.78}}, "run_times": ["r²SCAN+rVV10 relaxation, perturbation theory with a field and Allen–Feldman sums in our DFT code (99 atoms): 393 s on 16 vCPUs (AMD EPYC)."]}